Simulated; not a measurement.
{"formula": "ZnBeTe2", "space_group": "Pmn2_1", "property": "surface energy and band edges", "of": {"face": "(1 0 0)", "termination": "ZnBeTe2, with ZnBeTe2 at 2.07 Å beneath it as cut"}, "method": {"name": "r²SCAN+rVV10 on a slab, with HSE06 for the band edges that are marked so", "program": "dft", "known_error": "In our tests on ten faces, ionisation energies were on average 0.4 eV off in HSE06 and 0.8 in r²SCAN, and up to 1.1 and 1.7 too low (MgO), and seven faces' affinities 0.3 and 0.4 eV off on average, and up to 0.9 and 1.2; the surface energy is untested."}, "notes": ["The band edges are the crystal's own, and leave out the face's states in the gap.", "The cut breaks 4.1 Be–Te (2.48 Å) and 4.1 Zn–Te (2.61 Å) bonds per nm², for the two new faces together.", "The slab is bare and stoichiometric. A learned potential (PET-OMat) chose its cut and starting positions, from which r²SCAN+rVV10 relaxed it, with its middle held. A reconstruction may have been missed.", "The remaining notes are on the crystal's structure and ground state.", "The gap in r²SCAN+rVV10 is typically 20 to 30% too narrow, by our tests.", "With spin–orbit coupling a gap in r²SCAN+rVV10 is usually too narrow, so it needn't be nearer the real one than the gap without."], "structure": {"cell": {"a": 4.134, "b": 8.298, "c": 5.859}, "sites": [["Zn", "2a", 0, 0.1342, 0], ["Be", "2a", 0, 0.6169, 0.0014], ["Te", "2a", 0, 0.3887, 0.2672], ["Te", "2a", 0, 0.8625, 0.229]], "relaxed_in": "r²SCAN+rVV10", "starting_structure": "a calculated one from the Alexandria database", "slab": {"atoms": 40, "thickness_A": 20.7, "surface_cell": {"a": 5.86, "b": 8.3, "gamma": 90.0}}}, "values": {"surface_energy_J_per_m2": 0.48, "ionisation_energy_eV": 5.31, "electron_affinity_eV": 3.11, "ionisation_energy_hse06_eV": 5.54, "electron_affinity_hse06_eV": 2.92, "gap_at_face_eV": 2.07, "empty_surface_states_below_conduction_bottom_eV": 0.13, "tensile_surface_stress_averaged_over_directions_N_per_m": 0.4, "outer_atoms_move_out_from_slab_middle_A": {"Zn": -0.46, "Be": -0.55, "Te": {"least": 0.03, "greatest": 0.31}}}, "ground_state": {"method": "r²SCAN+rVV10", "program": "dft", "energy_above_hull_meV_per_atom": 13, "magnetic_order": "none"}, "notes_on_the_results": {"notes": ["The values leave out spin–orbit coupling, which takes the crystal's gap from 2.20 to 1.95 eV, and can move both band edges."]}, "run_times": {"this_property": ["The learned potential PET-OMat, first guess at the structure, which DFT may not use (8 atoms): 13 s on 4 vCPUs (Intel Xeon).", "The learned potential PET-OMat, screening and relaxations of candidate slabs, 3 runs (at most 128 atoms): from 18 s (1 face) to 3.2 min (13 faces) on 16 vCPUs, summing to 4.2 min.", "r²SCAN+rVV10 relaxation in a fixed cell, 6 runs (cell with vacuum): from 14 s (16 atoms, 12 k-points, 4 steps) to 45 s (64 atoms, 4 k-points, 4 steps) on 16 vCPUs (AMD EPYC), summing to 2.8 min.", "r²SCAN+rVV10 single point, 7 runs: from 9 s (8 atoms, 60 k-points) to 50 s (24 atoms, 20 k-points, cell with vacuum) on 4 vCPUs (AMD EPYC), summing to 2.6 min.", "r²SCAN+rVV10 single point, 6 runs (cell with vacuum): from 16 s (40 atoms, 4 k-points) to 45 s (64 atoms, 4 k-points) on 16 vCPUs (AMD EPYC), summing to 2.8 min.", "r²SCAN+rVV10 single point with band energies, 3 runs (cell with vacuum): from 41 s (24 atoms, 20 k-points, bands at 33 k-points) to 2.1 min (64 atoms, 4 k-points, bands at 14 k-points) on 16 vCPUs (AMD EPYC), summing to 3.8 min.", "r²SCAN+rVV10 single point with band energies, 2 runs (8 atoms, bands at 1 k-point): 9 s (32 k-points) and 10 s (64 k-points) on 4 vCPUs (AMD EPYC).", "HSE06 single point with band energies (8 atoms, 64 k-points, bands at 1 k-point): 33 s on 16 vCPUs (AMD EPYC).", "HSE06 single point, 3 runs (cell with vacuum): from 82 s (16 atoms, 9 k-points) to 32 min (40 atoms, 4 k-points) on 16 vCPUs (AMD EPYC), summing to 38 min.", "Together these used 14 vCPU-hours.", "These runs were for 3 cuts of its faces together."]}}